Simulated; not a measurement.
{"formula": "CrMn2AlC", "space_group": "P4/mmm", "property": "electric field gradients and quadrupole couplings", "method": {"name": "r²SCAN", "program": "dft", "known_error": "In our tests on 74 crystals, none a known magnet or with a U, 83 quadrupole couplings lay typically 10% from the measured ones, but small ones can be far off, and in four salts with nearly degenerate d orbitals Fe's Mössbauer splittings were mostly 1.6 to 3 times too large."}, "notes": ["The gradients are for atoms at rest. Vzz is the tensor's principal value of largest size. A coupling is the size of eQVzz/h, for the isotope's tabulated quadrupole moment Q (Stone, IAEA, INDC(NDS)-0833, 2021).", "The gradients are those of the magnetic state, whose order, uneven filling of the orbitals or slight distortion can give a site a gradient or an asymmetry that the structure's symmetry forbids. Where it makes a site's atoms differ, the largest is given. An NQR line leaves out the hyperfine field of that order, which would split it.", "The remaining notes are on the crystal's structure and ground state.", "r²SCAN puts the magnetic metals Cr, Fe and Co too low in energy beside many of their compounds, so one that has been made can seem unstable, most of all where that element is among its competing phases.", "r²SCAN can give a metal moments that are too large, or that the real one lacks, and can choose the wrong order."], "caution": "Some of these results are doubtful; see the notes after them.", "structure": {"cell": {"a": 3.95, "c": 3.868}, "sites": [["Cr", "1a", 0, 0, 0], ["Mn", "2e", 0, 0.5, 0.5], ["Al", "1c", 0.5, 0.5, 0], ["C", "1b", 0, 0, 0.5]], "relaxed_in": "r²SCAN", "starting_structure": "a calculated one from the Alexandria database"}, "values": {"sites": {"Cr": {"Vzz_1e21_V_per_m2": -12.0, "asymmetry": 0.18, "isotope": "53Cr", "quadrupole_coupling_size_MHz": 43.7, "highest_NQR_line_MHz": 22.0}, "Mn": {"Vzz_1e21_V_per_m2": -10.1, "asymmetry": 0.26, "isotope": "55Mn", "quadrupole_coupling_size_MHz": 80.3, "highest_NQR_line_MHz": 23.8}, "Al": {"Vzz_1e21_V_per_m2": -0.76, "asymmetry": 0.49, "Vzz_axis": "at right angles to c (towards a neighbouring Cr)", "isotope": "27Al", "quadrupole_coupling_size_MHz": 2.69, "highest_NQR_line_MHz": 0.774}, "C": {"Vzz_1e21_V_per_m2": -1.16, "asymmetry": 0.51}}}, "ground_state": {"method": "r²SCAN", "program": "dft", "energy_above_hull_meV_per_atom": 13, "magnetic_order": "antiferromagnetic"}, "notes_on_the_results": {"notes": ["By Löwdin's projections, Al's p orbital along the axis of Vzz holds 0.88 electrons, and the two across it 0.87 each on average. These counts move charge from anions to cations, so they compare only between sites with like neighbours, and to about 0.03 electron. In our tests an imbalance of under 0.2 electron followed the gradient poorly.", "At Cr, Mn and C, a coarser mesh of k-points may change the gradient by up to a quarter, or by 0.04 × 10²¹ V/m² where it is small.", "The remaining notes are on the crystal's structure and ground state.", "In its magnetic order, a distortion strains the crystal by up to 1.3%, which is averaged out in the structure that is given."]}, "run_times": {"this_property": ["r²SCAN single point with electric field gradients, 2 runs (10 atoms, spin-polarised): 39 s (1,536 k-points) and 72 s (15×15×15 k-mesh) on 16 vCPUs (AMD EPYC).", "r²SCAN single point (10 atoms, 10×10×10 k-mesh, spin-polarised): 42 s on 16 vCPUs (AMD EPYC).", "Together these used 41 vCPU-minutes."]}}